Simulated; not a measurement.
{"step": "NiCp(NO)* → Ni(cyclo[CCHCHCHCH])(NO)* + H*", "covered_by": "H*, 10 in the cell, or 10.7 a nm²", "abbreviations": {"Cp": "cyclopentadienyl, C5H5"}, "face": "NiAl(110)", "about": "Part of a network of reactions for the thermal atomic layer deposition of NiAl on itself. The slab was cut from the crystal at rev-vdW-DF2's lattice (a = 2.881 Å), and is 6.2 Å thick, with its lowest 50% of atoms held and Al and Ni outermost. In rev-vdW-DF2 it had the lowest surface energy of 8 endings of 5 low-index faces that aren't polar, each in its smallest cell, at chemical potentials midway between those of the film's equilibria with its two neighbouring solids. In rev-vdW-DF2's tests of this slab with Cl, CO and an adatom, a finer k-mesh than the energies' moved an energy of adsorption by up to 0.02 eV (1.2%), a wider cell (where the site was the same) by 0.01 eV (1.1%), and more held layers by 0.04 eV (2.9%), where the percentages are of those energies' mean size.", "method": "Plane-wave PAW DFT in our DFT code. rev-vdW-DF2 made the structures and vibrations, from starts that learned potentials proposed, and r²SCAN+rVV10, optB88-vdW and RPBE are single points on those structures. optB88-vdW is close kin to rev-vdW-DF2, so their agreement shows little. RPBE has no dispersion, so it binds large fragments too weakly, to the slab and to each other. A star marks what is adsorbed. Energies are electronic, with no zero-point energy unless they say so. PET-MAD ran with D3 dispersion. The slab is Al32Ni32, with its lowest 32 atoms held, in a cell of 0.94 nm² by 25 Å, with a dipole correction. Its k-mesh is 2×2 shifted for structures and 3×3 for energies, which are extrapolated from a Gaussian smearing of 0.2 eV. Each energy had a search for lower electronic states. rev-vdW-DF2's also tested for a magnet, and the other methods have spin only where it found one. In a bond or a structure the slab's atoms are marked (s) and the layer's (l), and z is from the slab's highest atom under the layer alone. Atoms count as bonded within 1.22 times the sum of their covalent radii plus 0.1 Å, and hollows of different stacking aren't told apart. Wavenumbers are with the slab held still, so by the reduced mass the stretch of a bond to one of its atoms is too low, by up to about half where that atom is much the lighter. The layer is held still too, so the stretch of a heavy atom's bond to one of its light atoms can be several times too low. The layer's copies are spectators, and whatever the equation names is added to them. Every structure has that same count, which stay whole on the slab but are arranged anew, and its energy is taken against the layer alone, as its own search arranged it, which needn't be the lowest way. What is added can squeeze the spectators into the rest of a small cell, which can cost more than on a wide face at this coverage. Only a metal atom that is added, bare or in a complex, may bond to spectators, and not if one of its ligands is their like. Any other bond to one counts as another species, and so as another step. Whether such a layer would form, or last at a process's temperature, isn't tested here. Each reactant and product is at its lowest found, in a cell of its own with the whole layer. But NiCp(NO)* was sought by landing the free molecule, so a lower form may lie behind a barrier. A path may pass through such a form, and the values still count from the given one.", "the_layer_alone_in_rev-vdW-DF2": {"copies_by_their_bonds": {"H to 1 Al and 2 Ni": 6, "H to 1 Al and 1 Ni": 4}}, "search": "The learned potential PET-MAD began 18 scans and 40 guesses with the bonds half made, tried tops in 64 further arrangements of the spectators, and refined the lowest. DFT tried 3 of its lowest paths, and a lower one may exist. Moves between sites, of the spectators too, are taken to be faster than the step.", "known_errors": ["Against 15 barriers of small molecules on Ru, Rh, Ir and NiAl, derived from measurements (three are those of functionals that match molecular beams, one of them RPBE), the mean absolute error was 0.41 eV (46% of the mean size) in rev-vdW-DF2, 0.50 (55%) in r²SCAN+rVV10, 0.35 (39%) in optB88-vdW and 0.16 (18%) in RPBE. On average rev-vdW-DF2 put the 7 from the gas 0.56 eV (77%) too low, the 5 splittings on the surface 0.29 eV (31%) too low and the 3 recombinations 0.28 eV (22%) too high. In rev-vdW-DF2, 29 differences between them of over 0.2 eV (0.87 on average) were 58% off, and 86% had the right sign. So rev-vdW-DF2 missed our pass mark (0.2 eV and 25%, with differences under 50% off and 85% right in sign). RPBE met it. Trends between faces are barely tested. No measured case had a halogen, a precursor or a large ligand, or was on Mo or a silicide.", "In all 26 whole reactions that were checked against tabulated enthalpies (of metal halides, carbonyls and RuO₄), all four methods put the way from the gaseous precursor to the film too far uphill, by a mean 1.6 to 1.9 eV a molecule (47% to 57% of the mean size). Their spread doesn't show this error, and how it's shared among the steps is unknown.", "That check is of clean faces. Among spectators only two values were checked, water's binding among O on Ru and CO's barrier to burning among O on Rh (with 0.44 of a layer, against the measured 0.5), and the mean absolute error was 0.18 eV (20% of the mean size) in rev-vdW-DF2, 0.33 (37%) in r²SCAN+rVV10, 0.18 (21%) in optB88-vdW and 0.27 (30%) in RPBE. These are too few for a pass.", "A lower arrangement may exist. A fragment that is no step's reactant has seldom had such a start.", "Of 161 random states and tops on covered faces, a search twice as long from another seed found one lower by over 0.1 eV for 29 (18%), by 1.12 eV at most, and only a higher one for 25. It found one for 1 of the 2 that had none.", "In 14 random cases with no spin in the narrower cells, VASP's r²SCAN+rVV10 gave the saddles' heights over their two ends within 0.008 eV of this program's on average (1.0% of their mean size), and 0.04 eV at worst."], "outcome": "The top is a saddle that was converged on DFT's forces, with a negative curvature along its mode. DFT relaxations from its two sides gave the structures before and after it. Those could stop at 0.05 eV/Å, so either may be a shelf and no true minimum.", "top_above_the_reactants_eV": {"covered": {"rev-vdW-DF2": 2.18, "r²SCAN+rVV10": 2.18, "optB88-vdW": 2.28, "RPBE": 2.34, "range": "0.16 eV, 7% of their mean size (0.10 eV without RPBE)"}, "clean": {"rev-vdW-DF2": 1.54, "r²SCAN+rVV10": 1.52, "optB88-vdW": 1.66, "RPBE": 1.88}}, "top_above_the_free_molecule_eV": {"covered": {"rev-vdW-DF2": 0.31, "r²SCAN+rVV10": -0.06, "optB88-vdW": 0.25, "RPBE": 2.1, "range": "2.16 eV, 318% of their mean size (0.37 eV without RPBE)", "signs": "differ"}, "clean": {"rev-vdW-DF2": -0.57, "r²SCAN+rVV10": -0.98, "optB88-vdW": -0.57, "RPBE": 1.3}}, "rise_of_the_top_from_the_clean_face_eV": {"rev-vdW-DF2": 0.87, "r²SCAN+rVV10": 0.91, "optB88-vdW": 0.82, "RPBE": 0.8, "range": "0.11 eV, 13% of their mean size (0.09 eV without RPBE)", "signs": "agree"}, "entrance": "PET-MAD pressed the molecule through the layer onto the slab and lifted it off in several ways, and DFT relaxed only the highest point of the lowest one or two, with the height of its centre held and springs that keep its bonds from stretching far, which can raise it. A point whose layer then moved by over 0.8 Å is passed over, so the easiest way in may be lower. It lay 3.2 Å from the slab, and at -0.18 eV against the free molecule in rev-vdW-DF2. So no clear barrier over the gas was seen, but the potential may hide one further in.", "rates": {"about": "By transition-state theory, at kT/h over the highest in free energy of the top and the two sides, with no tunnelling, diffusion or count of equivalent paths. Where two fragments meet, a constant is per site, and is to be multiplied by both coverages. The adsorbate's atoms vibrate harmonically on a rigid slab, with imaginary modes and those under 50 cm⁻¹ raised to that, which understates the entropy of what is loosely bound. They leave out the layer's own vibrations and the entropy of its arrangements. The products apart have no energy here, so no rise to them is counted.", "°C": [200, 300, 400], "forward": {"rev-vdW-DF2_zero_point_change_to_the_top_eV": -0.15, "rev-vdW-DF2_prefactor_over_the_top_at_300_°C_per_s": "5.8e+11", "log10_rate_constant_per_s": {"rev-vdW-DF2": [-9.8, -6.1, -3.4], "r²SCAN+rVV10": [-9.9, -6.1, -3.4], "optB88-vdW": [-11.0, -7.0, -4.2], "RPBE": [-11.6, -7.5, -4.6], "range": [1.8, 1.4, 1.2], "range_without_RPBE": [1.2, 0.9, 0.8]}}, "from_the_gas": {"about": "Of an ideal gas that is trapped at every collision, and then either leaves or takes this step, on 15 sites a nm². It assumes a free way to where the path begins, which may be a ready hole in the layer, so the real chance may be orders of magnitude lower.", "collisions_per_site_and_s_at_10_Pa": [6500.0, 5900.0, 5500.0], "log10_chance_per_collision_if_the_way_in_is_free": {"rev-vdW-DF2": [-8.2, -7.7, -7.4], "r²SCAN+rVV10": [-4.2, -4.5, -4.6], "optB88-vdW": [-7.6, -7.2, -7.0], "RPBE": [-27.3, -23.5, -20.8], "range": [23.1, 19.0, 16.2], "range_without_RPBE": [4.0, 3.2, 2.8]}}}, "in_rev-vdW-DF2": {"apart": {"NiCp(NO)*": "Ni to 2 Al and 2 Ni; N to 2 Al and 1 Ni; O to 1 Al", "H*": "H to 2 Al and 1 Ni"}, "along_the_path": {"before": {"eV_against_the_top_on_the_structures_mesh": -1.72, "parting_C4–H5_Å": 1.09, "bonded": "Ni to 1 Al and 2 Ni; N to 2 Al and 1 Ni; O to 1 Al"}, "top": {"eV_against_the_top_on_the_structures_mesh": 0.0, "parting_C4–H5_Å": 1.87, "bonded": "Ni to 1 Al and 2 Ni; C to 1 Al; H to 1 Al and 1 Ni; N to 2 Al and 1 Ni; O to 1 Al"}, "after": {"eV_against_the_top_on_the_structures_mesh": -0.07, "parting_C4–H5_Å": 2.35, "bonded": "Ni to 2 Al and 2 Ni; C to 1 Al; H to 2 Al and 1 Ni; N to 2 Al and 1 Ni; O to 1 Al"}}, "at_the_top": {"bonds_to_the_slab_Å": {"Ni1–Ni(s)": [2.43, 2.65], "Ni1–Al(s)": [2.63], "C4–Al(s)": [2.06], "H5–Ni(s)": [1.55], "H5–Al(s)": [1.92], "N12–Al(s)": [1.87, 2.34], "N12–Ni(s)": [1.99], "O13–Al(s)": [1.84]}, "own_bonds_Å": {"Ni1–C2": 2.05, "Ni1–C4": 2.02, "C2–C4": 1.45, "Ni1–C6": 2.17, "C4–C6": 1.45, "Ni1–C8": 2.19, "C6–C8": 1.41, "Ni1–C10": 2.12, "C2–C10": 1.42, "C8–C10": 1.44, "Ni1–N12": 1.8, "N12–O13": 1.41}, "bader_charge_e": -2.19, "bader_charges_e": {"Ni1": 0.44, "C2": -0.12, "C4": -0.6, "C6": -0.09, "C8": -0.08, "C10": -0.1, "N12": -0.87, "O13": -0.85}, "work_function_eV": {"the_layer_alone": 4.58, "with_it": 4.27}, "wavenumbers_cm-1": "42i 67 123 134 156 208 219 271 303 366 391 435 507 541 557 623 719 777 783 794 811 852 878 880 895 987 1026 1034 1104 1127 1260 1299 1317 1379 1393 3107 3113 3130 3141", "to_the_nearest_spectators_Å": ["H5–H(l) 1.71", "H5–H(l) 2.16", "N12–H(l) 2.47"], "structure_Å": "Ni1 0.00 0.00 1.91; C2 0.23 -1.80 2.86; H3 -0.33 -2.70 2.59; C4 1.46 -1.35 2.25; H5 1.87 -2.84 1.20; C6 1.87 -0.17 3.00; H7 2.75 0.43 2.81; C8 0.85 0.15 3.93; H9 0.82 1.03 4.57; C10 -0.17 -0.86 3.85; H11 -1.07 -0.91 4.46; N12 -0.72 1.52 1.27; O13 -0.56 2.81 1.81; Al(s) 1.54 -1.25 0.19; Ni(s) 0.65 1.15 -0.13; Ni(s) -1.10 -1.27 -0.13; Ni(s) 2.09 -3.74 -0.04; Al(s) -1.96 1.14 -0.07; Al(s) -0.24 3.51 0.15; H(l) 3.11 -4.01 1.11; H(l) 0.94 -4.74 0.74; H(l) 1.50 2.43 0.65"}}, "run_times": ["a search for a fragment's layers with the learned potential PET-MAD (86 atoms): 990 s on 16 vCPUs (AMD EPYC).", "anneals by molecular dynamics, and relaxations with a learned potential, and not DFT (74 atoms): 138 s on one shared H100.", "relaxations with a learned potential, and not DFT (74 atoms): 2 s on one shared H100.", "rev-vdW-DF2 relaxation of a slab in our DFT code, 5 runs (74 atoms): 25 to 53 s each on 16 vCPUs (AMD EPYC, Intel Xeon).", "rev-vdW-DF2 single point on a slab in our DFT code, with a search for lower electronic states, 4 runs (74 to 87 atoms): 16 to 384 s each on 16 vCPUs (AMD EPYC, Intel Xeon).", "a search for a fragment's poses with the learned potential PET-MAD (77 atoms): 997 s on 16 vCPUs (AMD EPYC).", "a search for a step's saddles with the learned potential PET-MAD, 2 runs (77 to 87 atoms): 811 to 1,855 s each on 16 vCPUs (AMD EPYC).", "a search for a fragment's poses among spectators with the learned potential PET-MAD (87 atoms): 816 s on 16 vCPUs (AMD EPYC).", "rev-vdW-DF2 search for a saddle and its ends in our DFT code, with the learned potential PET-MAD choosing the steps (87 atoms): 645 s on 16 vCPUs (AMD EPYC).", "r²SCAN+rVV10 single point on a slab in our DFT code, with a search for lower electronic states, 2 runs (74 to 87 atoms): 84 to 165 s each on 16 vCPUs (AMD EPYC, Intel Xeon).", "optB88-vdW single point on a slab in our DFT code, with a search for lower electronic states, 2 runs (74 to 87 atoms): 78 to 90 s each on 16 vCPUs (Intel Xeon).", "RPBE single point on a slab in our DFT code, with a search for lower electronic states, 2 runs (74 to 87 atoms): 31 s each on 16 vCPUs (AMD EPYC, Intel Xeon).", "rev-vdW-DF2 force constants of an adsorbate by finite differences in our DFT code, 3 runs (87 atoms): 303 to 615 s each on 16 vCPUs (AMD EPYC, Intel Xeon)."]}